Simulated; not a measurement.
{"material": "Nb(110) on Si-ended La₂SiO₅(010) (X1 oxyorthosilicate structure)", "family": "metal films on ceramics with which they would react", "design": {"metal": "Nb(110)", "substrate": "La2SiO5(010):Si"}, "interface": "Nb(110) on Si-ended La₂SiO₅(010) (X1 oxyorthosilicate structure)", "metal_structure": "bcc", "model": "A clean film on a clean face, at 0 K. It is strained to a common cell with at least six of its atoms to a layer, and never to a smaller one or a multiple of that, even where the two lattices match, so it usually meets the face at many different sites. The work of adhesion is the work to part them, or twice the metal's surface energy if that is less. The contact angle follows from it by the Young–Dupré equation.", "method": "r²SCAN+rVV10 with PAW at 450 eV, in the DFT code. The learned potential PET-MAD searched for the face's reconstruction and the film's placing, and DFT relaxed the lowest that it found, with the ceramic's lower half held and the film's outer layers rigid. There is no dipole correction. Each material's crystal and surface energy, and an insulator's band edges, were calculated once beforehand, and aren't among this design's timed runs.", "check_against_measurements": {"summary": "This method failed its check. On 45 pairs that would react, changes in the work of adhesion were 1.3 J/m² from those of liquid drops, mostly read at second hand, where 0.45 was allowed and predicting none gives 0.94. Under half of the large changes had the right sign. The drops' works were divided by 0.78, for temperature. A real drop lies on the products of its reaction, while this film lies on the unreacted crystal. The angle was not scored, and the height and any barrier are unchecked.", "properties": {}}, "warnings": ["This face's ending names its highest atoms, or an ionic crystal's highest cation, which needn't make up its whole outer plane."], "work_of_adhesion_J_per_m2": 1.25, "work_to_part_J_per_m2": 1.25, "work_to_part_before_sides_relax_J_per_m2": 2.1, "work_to_part_by_PET_MAD_J_per_m2": 0.86, "given_back_as_sides_relax_J_per_m2": {"film": 0.27, "ceramic": 0.59}, "contact_angle_degrees": 120, "metal_surface_energy_J_per_m2": 2.48, "ceramic_surface_energy_mean_of_both_faces_J_per_m2": 1.41, "first_layer_above_highest_ceramic_atom_angstrom": 1.62, "first_layer_to_nearest_ceramic_atom": {"Nb–La": {"least_angstrom": 3.03, "mean_angstrom": 3.71, "film_atoms": 16, "film_atoms_near_the_least": 3, "near_means_within_angstrom": 0.35}, "Nb–O": {"least_angstrom": 2.07, "mean_angstrom": 2.74, "film_atoms": 16, "film_atoms_near_the_least": 8, "near_means_within_angstrom": 0.35}, "Nb–Si": {"least_angstrom": 2.98, "mean_angstrom": 3.85, "film_atoms": 16, "film_atoms_near_the_least": 4, "near_means_within_angstrom": 0.35}}, "in_the_top_angstrom_of_a_cell_of_the_bare_face": "4 O and 1 Si", "area_angstrom2": 123.8, "film_principal_strains": [0.014, -0.006], "angle_as_laid_between_film_shortest_in_plane_bond_and_face_shortest_repeat_degrees": 35.5, "k_mesh": [3, 2, 1], "electron_barrier_with_HSE06_edges_eV": 1.57, "ceramic_HSE06_gap_on_its_mesh_eV": 6.28, "barrier_range_over_the_middle_atoms_eV": 0.66, "barrier_definition": "The bulk's HSE06 conduction edge, lined up on the electrostatic potential at the slab's middle atoms, less the slab's r²SCAN+rVV10 Fermi level. The range is the span of those atoms' line-ups. That span is between single sites of a thin, relaxed slab, and isn't the mean's error. In 173 test designs the innermost atoms alone moved the mean by at most about 0.25 eV.", "bulk_HSE06_and_r2SCAN_edges_seconds_on_16_CPUs": 377, "crystals": ["La₂SiO₅ is indexed in P21/c, with a = 9.288 Å, b = 7.463 Å, c = 7.031 Å, β = 108.5°, as DFT relaxed it. It started from the Materials Project's entry mp-5152, which PET-MAD relaxed first."], "structure_relaxed_by_PET_MAD": {"cell_angstrom": [[-2.953, 8.806, 0.0], [-14.063, 0.0, 0.0], [0.0, 0.0, 34.242]], "elements": ["La", "La", "O", "O", "O", "O", "La", "La", "O", "O", "O", "O", "La", "La", "O", "O", "O", "O", "La", "La", "Si", "Si", "O", "O", "O", "O", "O", "O", "O", "O", "Si", "Si", "La", "La", "O", "O", "O", "O", "La", "La", "O", "O", "O", "O", "La", "La", "O", "O", "O", "O", "La", "La", "Si", "Si", "O", "O", "O", "O", "O", "O", "O", "O", "Si", "Si", "La", "La", "O", "O", "O", "O", "La", "La", "O", "O", "O", "O", "La", "La", "O", "O", "O", "O", "La", "La", "Si", "Si", "O", "O", "O", "O", "O", "O", "O", "O", "Si", "Si", "La", "La", "O", "O", "O", "O", "La", "La", "O", "O", "O", "O", "La", "La", "O", "O", "O", "O", "La", "La", "Si", "Si", "O", "O", "O", "O", "O", "O", "O", "O", "Si", "Si", "Nb", "Nb", "Nb", "Nb", "Nb", "Nb", "Nb", "Nb", "Nb", "Nb", "Nb", "Nb", "Nb", "Nb", "Nb", "Nb", "Nb", "Nb", "Nb", "Nb", "Nb", "Nb", "Nb", "Nb", "Nb", "Nb", "Nb", "Nb", "Nb", "Nb", "Nb", "Nb", "Nb", "Nb", "Nb", "Nb", "Nb", "Nb", "Nb", "Nb", "Nb", "Nb", "Nb", "Nb", "Nb", "Nb", "Nb", "Nb", "Nb", "Nb", "Nb", "Nb", "Nb", "Nb", "Nb", "Nb", "Nb", "Nb", "Nb", "Nb", "Nb", "Nb", "Nb", "Nb"], "positions_angstrom": [[-6.801, 4.058, 5.5], [-13.832, 4.058, 5.5], [-4.48, 3.244, 5.532], [-11.511, 3.244, 5.532], [-15.733, 5.214, 5.526], [-8.702, 5.214, 5.526], [-4.678, 1.111, 5.811], [-11.709, 1.111, 5.811], [-5.837, 8.275, 6.487], [-12.868, 8.275, 6.487], [-6.888, 1.628, 5.527], [-13.919, 1.628, 5.527], [-1.074, 1.136, 7.429], [-8.105, 1.136, 7.429], [-5.528, 5.578, 7.096], [-12.559, 5.578, 7.096], [-7.852, 3.433, 7.473], [-14.883, 3.433, 7.473], [-3.097, 4.529, 7.015], [-10.128, 4.529, 7.015], [-5.576, 7.134, 7.601], [-12.607, 7.134, 7.601], [-3.28, 1.999, 7.805], [-10.312, 1.999, 7.805], [-5.646, 1.006, 8.055], [-12.678, 1.006, 8.055], [-4.171, 7.541, 8.376], [-11.202, 7.541, 8.376], [-6.714, 7.122, 8.813], [-13.745, 7.122, 8.813], [-4.465, 1.809, 8.922], [-11.496, 1.809, 8.922], [-6.926, 4.657, 9.191], [-13.957, 4.657, 9.191], [-2.157, 5.478, 9.228], [-9.189, 5.478, 9.228], [-4.848, 3.332, 9.354], [-11.879, 3.332, 9.354], [-8.979, 7.829, 9.542], [-16.01, 7.829, 9.542], [-0.716, 0.836, 10.131], [-7.747, 0.836, 10.131], [-4.158, 0.88, 10.206], [-11.19, 0.88, 10.206], [-5.475, 7.848, 10.911], [-12.507, 7.848, 10.911], [-8.116, 3.371, 11.02], [-15.148, 3.371, 11.02], [-5.642, 5.478, 11.103], [-12.673, 5.478, 11.103], [-3.41, 4.504, 10.999], [-10.441, 4.504, 10.999], [-0.902, 1.794, 11.424], [-7.934, 1.794, 11.424], [-3.276, 7.014, 11.508], [-10.307, 7.014, 11.508], [-7.834, 7.628, 11.762], [-14.865, 7.628, 11.762], [-2.159, 1.211, 12.289], [-9.19, 1.211, 12.289], [-6.705, 1.808, 12.521], [-13.736, 1.808, 12.521], [-9.089, 7.032, 12.609], [-16.12, 7.032, 12.609], [-6.566, 4.368, 12.986], [-13.598, 4.35, 12.92], [-4.342, 3.43, 13.058], [-11.347, 3.39, 12.971], [-1.872, 5.481, 13.062], [-8.889, 5.503, 13.105], [-4.496, 1.041, 13.101], [-11.506, 1.019, 13.013], [-6.511, 7.887, 14.578], [-12.855, 7.933, 13.844], [-9.384, 8.029, 13.832], [-16.459, 7.955, 13.881], [-0.917, 1.224, 14.77], [-7.978, 1.096, 14.635], [-5.276, 5.552, 15.021], [-12.26, 5.473, 14.784], [-7.758, 3.5, 14.817], [-14.849, 3.526, 14.767], [-3.084, 4.275, 14.886], [-10.099, 4.194, 14.821], [-5.61, 7.042, 15.621], [-12.503, 7.052, 15.133], [-3.162, 1.838, 15.393], [-10.186, 1.723, 15.228], [-5.645, 1.244, 15.399], [-12.629, 1.078, 15.384], [-4.328, 7.874, 16.19], [-11.248, 7.741, 15.95], [-6.536, 6.752, 16.967], [-13.708, 6.991, 16.259], [-4.47, 1.778, 16.364], [-11.426, 1.672, 16.268], [-6.864, 4.303, 16.915], [-13.762, 4.523, 16.782], [-2.15, 5.236, 16.918], [-9.109, 5.224, 16.775], [-4.595, 3.277, 16.958], [-11.588, 3.192, 16.767], [-8.72, 7.464, 16.091], [-16.004, 7.48, 16.267], [-14.478, 2.207, 17.21], [-7.77, 2.021, 17.263], [-4.444, 0.723, 17.637], [-11.231, 0.628, 17.55], [-5.024, 7.778, 19.014], [-12.065, 7.8, 18.348], [-8.019, 3.682, 19.261], [-14.596, 3.867, 19.207], [-5.01, 5.362, 19.281], [-12.047, 5.59, 18.072], [-3.135, 4.065, 18.904], [-10.4, 4.259, 18.654], [-14.349, 2.29, 18.806], [-7.814, 2.109, 18.866], [-2.329, 8.287, 18.431], [-9.569, 8.116, 18.227], [-7.416, 8.305, 19.864], [-14.232, 8.592, 20.067], [-1.402, 1.344, 19.49], [-9.024, 1.207, 19.425], [-6.282, 1.623, 19.421], [-12.75, 1.932, 19.26], [-5.49, 0.26, 18.869], [-12.212, 0.409, 18.896], [-19.453, 14.804, 21.908], [-18.171, 10.352, 21.604], [-18.792, 7.702, 22.112], [-20.329, 12.103, 22.005], [-21.118, 9.33, 21.779], [-21.92, 6.653, 21.599], [-22.473, 13.899, 21.296], [-23.294, 11.068, 21.635], [-24.441, 8.19, 21.899], [-25.56, 12.725, 21.543], [-26.612, 9.922, 21.475], [-27.49, 7.093, 21.726], [-28.107, 14.228, 21.793], [-29.014, 11.605, 21.715], [-15.734, 8.752, 21.813], [-17.325, 13.129, 21.388], [-14.926, 6.572, 24.033], [-16.41, 11.02, 23.983], [-17.236, 8.271, 24.148], [-18.697, 12.632, 24.073], [-19.592, 9.91, 24.14], [-20.467, 7.114, 24.052], [-21.043, 14.287, 24.101], [-21.914, 11.57, 24.064], [-22.754, 8.807, 24.002], [-24.188, 13.199, 23.939], [-25.034, 10.495, 23.95], [-25.895, 7.707, 24.017], [-26.495, 14.812, 23.986], [-27.312, 12.082, 23.974], [-28.206, 9.372, 23.986], [-29.631, 13.711, 23.984], [-19.474, 14.853, 26.412], [-17.998, 10.45, 26.412], [-18.833, 7.698, 26.412], [-20.309, 12.101, 26.412], [-21.144, 9.349, 26.412], [-21.979, 6.597, 26.412], [-22.62, 13.752, 26.412], [-23.456, 11.0, 26.412], [-24.291, 8.248, 26.412], [-25.767, 12.651, 26.412], [-26.602, 9.9, 26.412], [-27.437, 7.148, 26.412], [-28.079, 14.302, 26.412], [-28.914, 11.551, 26.412], [-15.686, 8.799, 26.412], [-17.162, 13.202, 26.412], [-14.948, 6.597, 28.742], [-16.424, 11.0, 28.742], [-17.26, 8.248, 28.742], [-18.736, 12.651, 28.742], [-19.571, 9.9, 28.742], [-20.406, 7.148, 28.742], [-21.047, 14.302, 28.742], [-21.882, 11.551, 28.742], [-22.718, 8.799, 28.742], [-24.194, 13.202, 28.742], [-25.029, 10.45, 28.742], [-25.864, 7.698, 28.742], [-26.505, 14.853, 28.742], [-27.34, 12.101, 28.742], [-28.176, 9.349, 28.742], [-29.652, 13.752, 28.742]]}, "structure_relaxed_by_DFT": {"cell_angstrom": [[-2.953, 8.806, 0.0], [-14.063, 0.0, 0.0], [0.0, 0.0, 34.242]], "elements": ["La", "La", "O", "O", "O", "O", "La", "La", "O", "O", "O", "O", "La", "La", "O", "O", "O", "O", "La", "La", "Si", "Si", "O", "O", "O", "O", "O", "O", "O", "O", "Si", "Si", "La", "La", "O", "O", "O", "O", "La", "La", "O", "O", "O", "O", "La", "La", "O", "O", "O", "O", "La", "La", "Si", "Si", "O", "O", "O", "O", "O", "O", "O", "O", "Si", "Si", "La", "La", "O", "O", "O", "O", "La", "La", "O", "O", "O", "O", "La", "La", "O", "O", "O", "O", "La", "La", "Si", "Si", "O", "O", "O", "O", "O", "O", "O", "O", "Si", "Si", "La", "La", "O", "O", "O", "O", "La", "La", "O", "O", "O", "O", "La", "La", "O", "O", "O", "O", "La", "La", "Si", "Si", "O", "O", "O", "O", "O", "O", "O", "O", "Si", "Si", "Nb", "Nb", "Nb", "Nb", "Nb", "Nb", "Nb", "Nb", "Nb", "Nb", "Nb", "Nb", "Nb", "Nb", "Nb", "Nb", "Nb", "Nb", "Nb", "Nb", "Nb", "Nb", "Nb", "Nb", "Nb", "Nb", "Nb", "Nb", "Nb", "Nb", "Nb", "Nb", "Nb", "Nb", "Nb", "Nb", "Nb", "Nb", "Nb", "Nb", "Nb", "Nb", "Nb", "Nb", "Nb", "Nb", "Nb", "Nb", "Nb", "Nb", "Nb", "Nb", "Nb", "Nb", "Nb", "Nb", "Nb", "Nb", "Nb", "Nb", "Nb", "Nb", "Nb", "Nb"], "positions_angstrom": [[-6.801, 4.058, 5.5], [-13.832, 4.058, 5.5], [-4.48, 3.244, 5.532], [-11.511, 3.244, 5.532], [-15.733, 5.214, 5.526], [-8.702, 5.214, 5.526], [-4.678, 1.111, 5.811], [-11.709, 1.111, 5.811], [-5.837, 8.275, 6.487], [-12.868, 8.275, 6.487], [-6.888, 1.628, 5.527], [-13.919, 1.628, 5.527], [-1.074, 1.136, 7.429], [-8.105, 1.136, 7.429], [-5.528, 5.578, 7.096], [-12.559, 5.578, 7.096], [-7.852, 3.433, 7.473], [-14.883, 3.433, 7.473], [-3.097, 4.529, 7.015], [-10.128, 4.529, 7.015], [-5.576, 7.134, 7.601], [-12.607, 7.134, 7.601], [-3.28, 1.999, 7.805], [-10.312, 1.999, 7.805], [-5.646, 1.006, 8.055], [-12.678, 1.006, 8.055], [-4.171, 7.541, 8.376], [-11.202, 7.541, 8.376], [-6.714, 7.122, 8.813], [-13.745, 7.122, 8.813], [-4.465, 1.809, 8.922], [-11.496, 1.809, 8.922], [-6.926, 4.657, 9.191], [-13.957, 4.657, 9.191], [-2.157, 5.478, 9.228], [-9.189, 5.478, 9.228], [-4.848, 3.332, 9.354], [-11.879, 3.332, 9.354], [-8.979, 7.829, 9.542], [-16.01, 7.829, 9.542], [-0.716, 0.836, 10.131], [-7.747, 0.836, 10.131], [-4.158, 0.88, 10.206], [-11.19, 0.88, 10.206], [-5.475, 7.848, 10.911], [-12.507, 7.848, 10.911], [-8.116, 3.371, 11.02], [-15.148, 3.371, 11.02], [-5.642, 5.478, 11.103], [-12.673, 5.478, 11.103], [-3.41, 4.504, 10.999], [-10.441, 4.504, 10.999], [-0.902, 1.794, 11.424], [-7.934, 1.794, 11.424], [-3.276, 7.014, 11.508], [-10.307, 7.014, 11.508], [-7.834, 7.628, 11.762], [-14.865, 7.628, 11.762], [-2.159, 1.211, 12.289], [-9.19, 1.211, 12.289], [-6.705, 1.808, 12.521], [-13.736, 1.808, 12.521], [-9.089, 7.032, 12.609], [-16.12, 7.032, 12.609], [-6.562, 4.37, 13.032], [-13.594, 4.342, 12.928], [-4.321, 3.437, 13.004], [-11.325, 3.39, 12.935], [-1.871, 5.474, 13.041], [-8.891, 5.503, 13.111], [-4.501, 1.029, 13.106], [-11.503, 1.008, 13.04], [-6.462, 7.88, 14.427], [-12.833, 7.882, 13.722], [-9.369, 8.046, 13.819], [-16.427, 7.97, 13.874], [-0.918, 1.222, 14.774], [-7.962, 1.119, 14.661], [-5.233, 5.551, 14.93], [-12.241, 5.44, 14.732], [-7.748, 3.52, 14.825], [-14.844, 3.54, 14.744], [-3.09, 4.264, 14.88], [-10.069, 4.187, 14.86], [-5.591, 7.045, 15.506], [-12.5, 7.03, 15.041], [-3.162, 1.833, 15.373], [-10.193, 1.704, 15.21], [-5.63, 1.227, 15.354], [-12.628, 1.09, 15.349], [-4.315, 7.878, 16.088], [-11.254, 7.726, 15.869], [-6.538, 6.767, 16.839], [-13.733, 6.984, 16.134], [-4.477, 1.777, 16.339], [-11.433, 1.669, 16.257], [-6.841, 4.371, 17.084], [-13.769, 4.524, 16.77], [-2.134, 5.248, 16.859], [-9.087, 5.254, 16.751], [-4.618, 3.282, 16.902], [-11.579, 3.188, 16.758], [-8.716, 7.465, 16.069], [-15.997, 7.497, 16.264], [-14.462, 2.166, 17.136], [-7.796, 1.945, 17.169], [-4.452, 0.71, 17.603], [-11.244, 0.61, 17.525], [-5.079, 7.795, 19.003], [-12.085, 7.798, 18.255], [-8.07, 3.611, 19.151], [-14.552, 3.835, 19.138], [-5.207, 5.249, 19.121], [-12.095, 5.609, 17.998], [-3.105, 4.142, 18.867], [-10.453, 4.294, 18.697], [-14.348, 2.259, 18.734], [-7.857, 2.047, 18.767], [-2.328, 8.253, 18.419], [-9.598, 8.128, 18.16], [-7.49, 8.311, 19.836], [-14.204, 8.6, 20.026], [-1.391, 1.338, 19.445], [-8.993, 1.13, 19.425], [-6.33, 1.611, 19.362], [-12.771, 1.896, 19.233], [-5.528, 0.268, 18.819], [-12.223, 0.386, 18.879], [-19.457, 14.8, 21.791], [-18.23, 10.325, 21.586], [-18.838, 7.592, 22.011], [-20.357, 12.138, 21.911], [-21.123, 9.343, 21.73], [-21.972, 6.658, 21.571], [-22.573, 13.833, 21.147], [-23.353, 11.055, 21.616], [-24.502, 8.145, 21.78], [-25.642, 12.71, 21.579], [-26.688, 9.885, 21.459], [-27.535, 7.094, 21.62], [-28.158, 14.238, 21.722], [-29.003, 11.595, 21.681], [-15.791, 8.708, 21.759], [-17.297, 13.158, 21.34], [-14.96, 6.551, 23.942], [-16.448, 11.001, 23.897], [-17.266, 8.241, 24.04], [-18.696, 12.611, 23.968], [-19.627, 9.883, 24.043], [-20.517, 7.104, 23.975], [-21.079, 14.268, 23.984], [-21.933, 11.561, 23.96], [-22.789, 8.796, 23.892], [-24.226, 13.197, 23.871], [-25.072, 10.481, 23.872], [-25.913, 7.679, 23.914], [-26.54, 14.812, 23.898], [-27.341, 12.084, 23.914], [-28.234, 9.348, 23.917], [-29.672, 13.704, 23.912], [-19.502, 14.839, 26.264], [-18.026, 10.436, 26.264], [-18.861, 7.684, 26.264], [-20.337, 12.087, 26.264], [-21.172, 9.336, 26.264], [-22.008, 6.584, 26.264], [-22.649, 13.738, 26.264], [-23.484, 10.987, 26.264], [-24.319, 8.235, 26.264], [-25.795, 12.638, 26.264], [-26.631, 9.886, 26.264], [-27.466, 7.134, 26.264], [-28.107, 14.289, 26.264], [-28.942, 11.537, 26.264], [-15.714, 8.785, 26.264], [-17.191, 13.188, 26.264], [-14.976, 6.584, 28.594], [-16.453, 10.987, 28.594], [-17.288, 8.235, 28.594], [-18.764, 12.638, 28.594], [-19.599, 9.886, 28.594], [-20.434, 7.134, 28.594], [-21.076, 14.289, 28.594], [-21.911, 11.537, 28.594], [-22.746, 8.785, 28.594], [-24.222, 13.188, 28.594], [-25.057, 10.436, 28.594], [-25.892, 7.684, 28.594], [-26.534, 14.839, 28.594], [-27.369, 12.087, 28.594], [-28.204, 9.336, 28.594], [-29.68, 13.739, 28.594]]}, "notes_on_the_results": {"warnings": ["The ceramic's top, from which the height is taken, is at its highest O, and 0.27 Å above the bare face's. Of the atoms in its outer 1 Å, 6 of 9 O have risen by 0.22 to 0.67 Å, 2 of 2 La have risen by 0.25 to 0.54 Å, 1 of 9 O has sunk by 0.22 Å and 1 of 3 Si has sunk by 0.15 Å. The rest have kept their heights within 0.1 Å.", "By PET-MAD's energies of known phases, these two would react, by 0.08 eV an atom. This is their contact before any new phase has grown."]}, "run_times": ["search of a film's placings with PET-MAD (192 atoms): 203 s on 16 vCPUs (Intel Xeon).", "r²SCAN+rVV10 relaxation of a slab, 5 runs (64 to 192 atoms): 43 to 1,383 s each on 16 vCPUs (AMD EPYC, Intel Xeon).", "r²SCAN+rVV10 levels of a slab (192 atoms): 158 s on 16 vCPUs (AMD EPYC)."]}